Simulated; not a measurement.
{"formula": "Mg2V2O7", "space_group": "P-1", "property": "point defect", "of": {"defect": "V on Mg's site", "site": ["Mg", "2i", 0.0738, 0.2869, 0.5832]}, "method": {"name": "DD-RSH-CAM supercell at one k-point, with the atoms relaxed from where r²SCAN left them after a search in PBEsol, and corrected for its size, with r²SCAN's changes of energy in a larger supercell of 176 atoms", "program": "VASP 6.6.1, with our DFT code for the band gap and the permittivities, and pydefect 0.10.1 for the correction", "known_error": "This sort of defect wasn't checked systematically, but donors' levels deeper than 0.1 eV were 0.4 eV from measured ones on average, and anion vacancies' 0.2 eV; those tests had no larger supercell and no relaxation in the hybrid."}, "notes": ["Only the nearest neighbours are listed, so longer bonds may be left out. An element's sites are numbered in the order in which the structure lists them.", "The remaining notes are on the crystal's structure and ground state.", "A real form can lie above another if it is made at high pressure or temperature. DFT can also misrank two forms, as r²SCAN puts rutile above anatase, and hcp Co above bcc.", "In our tests on thirteen oxides of pentavalent V, the gap in r²SCAN was from 13% narrower than the measured one to 30% wider, and more often wider."], "caution": "Some of these results are doubtful; see the notes after them.", "values": {"host_band_gap_eV": 6.54, "stable_charges": [3, 2, 1, 0], "further_charges_may_be_stable": true, "transition_levels": [{"charges": "+3/+2", "above_valence_band_eV": 0.9, "below_conduction_band_eV": 5.64}, {"charges": "+2/+1", "above_valence_band_eV": 2.32, "below_conduction_band_eV": 4.23}, {"charges": "+1/0", "above_valence_band_eV": 2.97, "below_conduction_band_eV": 3.58}]}, "structure": {"cell": {"a": 4.93, "b": 5.407, "c": 10.593, "alpha": 101.01, "beta": 102.38, "gamma": 98.56}, "sites": [["Mg", "2i", 0.012, 0.2896, 0.084], ["Mg", "2i", 0.0738, 0.2869, 0.5832], ["V", "2i", 0.3575, 0.2905, 0.8634], ["V", "2i", 0.4621, 0.1524, 0.3598], ["O", "2i", 0.1325, 0.4599, 0.7863], ["O", "2i", 0.1925, 0.0784, 0.933], ["O", "2i", 0.2095, 0.0543, 0.4379], ["O", "2i", 0.2642, 0.6147, 0.5402], ["O", "2i", 0.2929, 0.5813, 0.0449], ["O", "2i", 0.317, 0.2636, 0.2345], ["O", "2i", 0.3981, 0.1193, 0.7096]], "relaxed_in": "r²SCAN", "starting_structure": "a measured one from the Crystallography Open Database"}, "ground_state": {"method": "r²SCAN", "program": "our DFT code", "energy_above_hull_meV_per_atom": 9, "magnetic_order": "none"}, "notes_on_the_results": {"notes": ["Charges from +3 to −3 were calculated, in a supercell of 88 atoms whose images lie 10.5 Å apart. There, at one mean-value k-point, away from Γ, VASP relaxed 131 defect structures with PBEsol, and then, with r²SCAN, the best at each charge that the defect held. A relaxation stops, often at its first step in the second functional, once it is predicted to gain under 4 meV more in the first or 8 meV in the second, and that gain is counted. One that runs out of steps may have up to 50 meV left. The size correction (after Kumagai and Oba) uses a static permittivity of 7.6 to 18.7 by axis. Each of two sites of Mg had its own search through the charges. The numbers here are for the site Mg2, on which the defect costs least in r²SCAN, to within 0.05 eV, at a charge of 0.", "VASP then relaxed the perfect cell and seven of the defect's structures in DD-RSH-CAM, on the same lattice. The perfect cell's atoms moved by up to 0.19 Å, which gained 1.37 eV, and the defect's structures were given the same moves beforehand. The valence-band top is the perfect cell's highest level, moved by r²SCAN's step from its k-point to the true top. The gap of 6.54 eV is DD-RSH-CAM's by our DFT code on r²SCAN's structure, plus the 0.42 eV by which relaxing widened it at the cell's k-point. DD-RSH-CAM's share of exact exchange falls from 100% at short range to 27% at long range, which is the inverse of the crystal's electronic permittivity, and is half way between at 0.4 Å. Where a band edge is made of d levels whose shell isn't full, DD-RSH-CAM's gap can be far too wide: by 1 to 3 eV in the monoxides from MnO to NiO (Liu et al., 2020, J. Phys.: Condens. Matter 32, 015502). In our tests it is 0.7 eV too wide in TiO₂, whose shell is empty, and in LiCoO₂, whose cobalt has no moment, it is 6.5 eV where HSE06 gives 4.2.", "A charge of −1 or −3 isn't counted, since its last carriers may belong to the host, and stay near the defect only in so small a cell. But it may be a real state of the defect.", "With r²SCAN, VASP also relaxed the states that are stable or nearly so in a larger supercell, of 176 atoms whose images lie 13.2 Å apart, and corrected them likewise. That changed their energies by −0.09 eV at +3, −0.05 eV at +2, −0.14 eV at +1, −0.01 eV at 0, +0.01 eV at −1 and +0.46 eV at −3. DD-RSH-CAM wasn't run in that cell, and its energies at those charges are given the same changes. A still larger cell might move a level by up to as much again, either way.", "As the Fermi level rises through the gap, the defect's charge seems to go from +3 to +2, then +1, then 0, then −1, then −3. (+3/+2) lies 0.90 eV above the valence-band top and 5.64 eV below the conduction-band bottom. (+2/+1) lies 2.32 eV above the valence-band top and 4.23 eV below the conduction-band bottom. (+1/0) lies 2.97 eV above the valence-band top and 3.58 eV below the conduction-band bottom. (0/−1) isn't settled, and came out 3.42 eV above the valence-band top and 3.12 eV below the conduction-band bottom. (−1/−3) isn't settled: at a charge of −2, a further hole may well be held like the one before it, but this method can't show by how much. Whatever that state's energy, the charges −1 and −3 cross 3.53 eV above the valence-band top and 3.01 eV below the conduction-band bottom. The charge of −1 may not be stable at all, since the state at a charge of −2 may lie lower.", "Counting from the valence-band top, the study from r²SCAN's energies, in HSE06's gap of 4.3 eV, has (+3/+2) at 1.43 eV; (+2/+1) at 2.48 eV; (+1/0) at 3.09 eV; (0/−3) unsettled at 4.06 eV. That puts (+3/+2) 2.89 eV, (+2/+1) 1.84 eV and (+1/0) 1.23 eV below HSE06's conduction-band bottom. Not all of that study's levels are settled.", "At a charge of +3, it has 6 O at 1.68 to 2.04 Å, where Mg had 6 O at 2.05 to 2.41 Å. At a charge of +2, with one unpaired electron and 90% of the atoms' spin on one V, it has 6 O at 1.84 to 2.12 Å, where Mg had 6 O at 2.05 to 2.41 Å. At a charge of +1, with two unpaired electrons and 96% of the atoms' spin on one V, it has 6 O at 2.00 to 2.17 Å, where Mg had 6 O at 2.05 to 2.41 Å. At a charge of 0, with three unpaired electrons and 96% of the atoms' spin on two V, it has 6 O at 1.93 to 2.12 Å, where Mg had 6 O at 2.05 to 2.41 Å. At a charge of −1, with four unpaired electrons and 95% of the atoms' spin on three V, it has 6 O at 1.94 to 2.11 Å, where Mg had 6 O at 2.05 to 2.41 Å.", "The defect's own relaxation in DD-RSH-CAM gained 0.35 eV at +3, 0.36 eV at +2, 0.44 eV at +1, 0.26 eV at 0, 1.38 eV at −1 and 1.28 eV at −3.", "The following capture's numbers are only for information, and aren't settled, since one of its two states isn't counted as stable. At a charge of −1 the defect can capture a hole from the valence-band top, which frees 3.42 eV. The atoms then move, by 3.2 amu^½ Å in mass-weighted distance, and give 1.15 eV to phonons, so the emission peaks at 2.27 eV. Of that relaxation, 0.18 eV is the correction for the cell's size, mostly for the ions' polarisation beyond it. The motion and its forces are only those within the cell. By the forces that set off that motion, the phonons' mean energy is 91 meV, and so the Huang–Rhys factor is 13. That makes the band 0.76 eV wide at half its height in the cold, and 0.78 eV at 300 K. The two states' parabolas cross 1.1 eV up, which is the classical barrier to capture without light. Any error in DD-RSH-CAM's gap passes into these energies.", "At a charge of −2 at least one starting structure didn't settle, or rearranged the whole cell, and is left out. Where V has a partly filled d or f shell, its levels are less sure, since its starting structures and spins come from semilocal functionals, and a hybrid too can misplace such a shell.", "The levels on the other site are only for information, and are from r²SCAN's energies in the first supercell, counted from HSE06's valence-band top. On Mg1 it costs 0.15 eV more in mid-gap, and has (+3/+2) at 1.43 eV; (+2/+1) at 2.31 eV; (+1/0) at 3.08 eV; (0/−1) at 3.42 eV; (−1/−2) at 3.56 eV.", "The remaining notes are on the crystal's structure and ground state.", "The crystal lies 9 meV per atom above another structure of this formula, a measured one (COD 9009746) in space group P2_1/c."]}, "run_times": {"this_property": ["Our DFT code, r²SCAN DFPT permittivity and Born charges with their ground state (22 atoms, 40 k-points, further k-points of its own for the field's response): 9 s on 16 vCPUs (AMD EPYC).", "Our DFT code, RPA@r²SCAN dielectric matrix at one q-point with its ground state (22 atoms, 4 k-points, 1,107 empty bands, 150 eV screening cutoff): 42 s on 16 vCPUs (AMD EPYC).", "Our DFT code, DD-RSH-CAM single point (22 atoms, 24 k-points): 95 s on 16 vCPUs (AMD EPYC).", "Our DFT code, DD-RSH-CAM's screened stand-in single point with band energies (22 atoms, 24 k-points, bands at 5 k-points): 2.0 min on 16 vCPUs (AMD EPYC).", "Our DFT code, r²SCAN single point (22 atoms, 40 k-points): 23 s on 4 vCPUs (Intel Xeon).", "Our DFT code, HSE06 single point with band energies (22 atoms, 24 k-points, bands at 5 k-points): 97 s on 16 vCPUs (AMD EPYC).", "Our DFT code, r²SCAN single point with band energies (22 atoms, 84 k-points, bands at 4 k-points): 7 s on 16 vCPUs (AMD EPYC).", "Our DFT code, r²SCAN DFPT Γ-point phonons, permittivity and Born charges with their ground state (22 atoms, 40 k-points, further k-points of its own for the field's response): 5 s on one H100 GPU.", "pydefect, finite-size charge corrections, 150 runs: 2 to 4 s each on 4 vCPUs, summing to 6.0 min.", "Its runs, timed or not, include those on the perfect crystal, and the semilocal search for the defect's structures."]}}